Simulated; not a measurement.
{"formula": "Cu13Ge3WS16", "space_group": "P-43n", "property": "plasma frequency and Fermi velocity", "method": {"name": "r²SCAN", "program": "The DFT code and BoltzTraP2 26.3.1", "known_error": "In our tests on 28 metals, its plasma frequencies missed the measured ones by 13% in the median and were mostly too high, most of all in the magnets Fe and FeSn, at 1.7 and 2.6 times the measured."}, "notes": ["BoltzTraP2 interpolated the bands from 60 irreducible k-points. The sums over the Fermi surface are at 300 K, without spin–orbit coupling. The plasma frequency is Drude's, unscreened. All electrons are taken to have one mean free path λ, which isn't calculated. Correlations that make electrons heavier are left out."], "values": {"plasma_frequency_eV": 1.37, "rms_fermi_velocity_1e5_m_per_s": 2.1, "resistivity_times_mean_free_path_1e-16_ohm_m2": 59.4}, "structure": {"cell": {"a": 10.561}, "sites": [["Cu", "6c", 0.25, 0.5, 0], ["Cu", "8e", 0.2451, 0.2451, 0.2451], ["Cu", "12f", 0.2589, 0, 0], ["Ge", "6d", 0.25, 0, 0.5], ["W", "2a", 0, 0, 0], ["S", "8e", 0.3762, 0.3762, 0.3762], ["S", "24i", 0.1213, 0.3737, 0.6286]], "relaxed_in": "r²SCAN", "starting_structure": "a measured one from the Crystallography Open Database"}, "ground_state": {"method": "r²SCAN", "program": "dft", "energy_above_hull_meV_per_atom": 3, "magnetic_order": "none"}, "notes_on_the_results": {"notes": ["On their own k-mesh, these sums have 0.29 states per eV and atom at the Fermi level.", "The remaining notes are on the crystal's structure and ground state.", "The ground state's Fermi level lies less than 0.1 eV below a gap of about 1.0 eV, with 2 holes between them for every 66 atoms."]}, "run_times": {"this_property": ["r²SCAN single point with band energies, 7 runs (66 atoms, 54 k-points): from 45 s (bands at 10 k-points) to 8.3 min (bands at 160 k-points) on 16 vCPUs (AMD EPYC), summing to 36 min.", "BoltzTraP2, band interpolation and Boltzmann transport, 3 runs (66 atoms): from 3 s (13 bands, 10 irreducible k-points) to 3 s (15 bands, 60 irreducible k-points) on 4 vCPUs (AMD EPYC), summing to 9 s.", "Together these used 9.6 vCPU-hours."]}}